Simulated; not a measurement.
{"formula": "Rb2SnBr6", "space_group": "Fm-3m", "property": "relaxed structure and ground state", "method": {"name": "RPBE", "program": "dft", "in_general": "The crystal is relaxed with density functional theory in a plane-wave PAW code, using RPBE, a GGA functional, with spin. DFT starts from a learned potential's guess (PET-MAD or PET-OMat) where that lies near the starting structure, and from the starting structure too where the guess goes far. A few collinear magnetic orders are tried wherever a moment survives, and the relaxation keeps the starting symmetry unless such an order lowers it. All this is at 0 K, for perfectly ordered crystals, without zero-point energy, spin–orbit coupling, a Hubbard U or long-range dispersion forces."}, "structure": {"cell": {"a": 11.518}, "sites": [["Rb", "8c", 0.25, 0.25, 0.25], ["Sn", "4a", 0, 0, 0], ["Br", "24e", 0.2324, 0, 0]], "relaxed_in": "RPBE", "starting_structure": "a calculated one from the Materials Project", "before_relaxation": {"space_group": "Fm-3m", "cell": {"a": 10.782}, "sites": [["Rb", "8c", 0.25, 0.25, 0.25], ["Sn", "4a", 0, 0, 0], ["Br", "24e", 0.2432, 0, 0]]}}, "values": {"volume_Å3_per_atom": 42.45, "density_g_per_cm3": 3.34, "formation_energy_eV_per_atom": -1.208, "band_gap_eV": 1.59, "least_direct_gap_eV": 1.59, "magnetic_order": "none"}, "notes_on_the_results": {"notes": ["Relaxed Rb₂SnBr₆: space group Fm-3m, 9 atoms in the primitive cell, 42.45 Å³ per atom, 3.34 g/cm³", "Neighbours: Rb has 12 Br at 4.08 Å [RbBr₁₂ cuboctahedron]. Sn has 6 Br at 2.68 Å [SnBr₆ octahedron]. Br has 1 Sn at 2.68 Å and 4 Rb at 4.08 Å.", "Formation energy: −1.208 eV per atom, from bcc Rb (space group Im-3m), grey Sn (space group Fd-3m) and solid Br₂ (space group Cmce).", "Magnetism: no moments survive from a start with parallel spins.", "Band gap (RPBE): 1.59 eV, direct, at Γ."]}, "run_times": {"this_calculation": ["RPBE single point (9 atoms, 3×3×3 k-mesh, spin-polarised): 4 s on 4 vCPUs (AMD EPYC).", "RPBE relaxation, 3 runs (9 atoms): from 4 s (3×3×3 k-mesh, 2 steps) to 9 s (3×3×3 k-mesh, 6 steps) on 4 vCPUs (AMD EPYC), summing to 19 s.", "RPBE single point with band energies, 2 runs (9 atoms, 3×3×3 k-mesh): 4 s (bands at 2 k-points) and 8 s (bands at 22 k-points) on 4 vCPUs (AMD EPYC).", "Together these used 2.3 vCPU-minutes."]}}